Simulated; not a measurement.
{"formula": "LaPd12", "space_group": "I4/mmm", "property": "orbital make-up of the electronic states", "method": {"name": "r²SCAN, with Löwdin's projections of the states", "program": "our DFT code", "known_error": "In our tests on 61 crystals, our DFT code and VASP agreed within 0.05 eV on a centre and 1 point on a share nine times in ten, but another choice of orbitals often changes a share by 10 to 60% of itself, and typically moves a centre by 0.1 eV, or by 0.3 for an early metal's d and 0.7 for a metal's p."}, "notes": ["Our DFT code projects the states on free atoms' orbitals, made orthogonal by Löwdin's method, and our own script averages over energy, so counts and shares are approximate.", "A shell's centre is the mean energy of the middle 80% of its filled states, over all its element's atoms, and its marks are the means around their 10% and 90% points. Its count includes its share of the bonds, so a formally empty shell has one too.", "Energies are from the Fermi level, and states are counted down to −12 eV, or −17 for La 5d. A shell may have gaps between its marks, so its centre is a mean and needn't be a level. Weight in a distant band can pull a mark far out, and the centre too.", "Densities of states are of both spins, and are converged to about 5%, except beside narrow peaks and in dips. Those at the Fermi level are averaged over about 0.1 eV, so beside a steep edge they take in its tail.", "The rest of the states lies in shells that aren't named, such as most elements' outer s, or in no orbital, as between the atoms. Most metals' empty p shells aren't projected on, so their neighbours' counts and shares take in part of that weight.", "The d shell of La is wide enough to take in part of the neighbours' states, so its weight in the filled states and at the Fermi level can be too high.", "The f shell of La is empty in the free atom, so its count is mixed in from other states, and its weight in the filled states and at the Fermi level depends much on the projection."], "structure": {"cell": {"a": 9.068, "c": 5.243}, "sites": [["La", "2a", 0, 0, 0], ["Pd", "8f", 0.25, 0.25, 0.25], ["Pd", "8i", 0.3519, 0, 0], ["Pd", "8j", 0.2797, 0.5, 0]], "relaxed_in": "r²SCAN", "starting_structure": "a calculated one from the Alexandria database"}, "values": {"filled_shells": {"La 5d": {"electrons_per_atom": 1.8, "centre_eV": -2.69, "lower_mark_eV": -4.5, "upper_mark_eV": -0.8}, "La 4f": {"electrons_per_atom": 0.2, "centre_eV": -1.84, "lower_mark_eV": -3.9, "upper_mark_eV": -0.5}, "Pd 4d": {"electrons_per_atom": 9.3, "centre_eV": -2.45, "lower_mark_eV": -4.5, "upper_mark_eV": -0.5}}, "states_at_the_fermi_level_per_eV_per_atom": 1.31, "mean_states_per_eV_per_atom_in_ranges_from_the_fermi_level": {"−1.5 to 0 eV": 1.89, "−0.3 to 0 eV": 1.54, "0 to 0.3 eV": 0.81, "0 to 1.5 eV": 0.4}, "shares_at_the_fermi_level_percent": {"Pd 4d": 93, "La 5d": 1, "the rest": 6}, "states_at_the_fermi_level_per_eV_per_atom_of_its_element": {"La 5d": 0.19, "La 4f": 0.013, "Pd 4d": 1.31}}, "ground_state": {"method": "r²SCAN", "program": "our DFT code", "energy_above_hull_meV_per_atom": 27, "magnetic_order": "none"}, "notes_on_the_results": {"notes": ["Within 1.5 eV of the Fermi level the density of states, per eV and atom and averaged over about 0.1 eV, is highest (2.45) at −0.70 eV. Within 1.5 eV of the Fermi level it is lowest (0.23) at +0.90 eV."]}, "run_times": {"this_property": ["Our DFT code, r²SCAN single point with density of states (13 atoms, 8×8×8 k-mesh, 15×15×15 k-mesh for the density of states): 46 s on 16 vCPUs (AMD EPYC)."]}}